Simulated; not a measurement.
{"formula": "BaMn2P2", "space_group": "I4/mmm", "property": "sound speeds, the Debye temperature, and rough estimates of the thermal conductivity", "method": {"name": "Christoffel's equation for sound, starting from the crystal as relaxed in vdW-DF-cx", "program": "VASP 6.6.1", "run_in": "vdW-DF-cx", "by_quantity": ["Debye temperature, longitudinal speed of sound, transverse speed of sound: vdW-DF-cx, from the elastic constants"], "in_general": "The elastic constants, from strained cells in the ground state's own method, give the speeds and the Debye temperature. Cahill's model gives the conductivity of a glass, and Slack's formula a rough one for the crystal, with no scattering calculated and the anharmonicity guessed from Poisson's ratio. In our test on 51 measured crystals, with r²SCAN's elastic constants, Slack's was typically off by a factor of 2.6, either way. The ground state's own program gives the stresses. Our own scripts fit the elastic constants to them, and apply the published formulas."}, "values": {"longitudinal_sound_speed_of_a_polycrystal_in_km/s": 5.36, "shear_sound_speed_of_a_polycrystal_in_km/s": 3.01, "Debye_mean_of_the_sound_speeds_in_km/s": 3.31, "highest_sound_speed_in_any_direction_in_km/s": 5.94, "lowest_sound_speed_in_any_direction_in_km/s": 2.44, "acoustic_impedance_of_a_polycrystal_in_MRayl": 30.8, "Debye_temperature_from_the_elastic_constants_in_K": 377, "least_lattice_thermal_conductivity_at_300_K_by_Cahill's_model_in_W/(m_K)": 0.83, "lattice_thermal_conductivity_at_300_K_by_Slack's_formula_in_W/(m_K)": null}, "structure": {"cell": {"a": 3.754, "c": 12.668}, "sites": [["Ba", "2a", 0, 0, 0], ["Mn", "4d", 0, 0.5, 0.25], ["P", "4e", 0, 0, 0.3492]], "relaxed_in": "vdW-DF-cx", "starting_structure": "a measured one from the Crystallography Open Database"}, "notes_on_the_results": {"notes": ["Sound, from the elastic constants by VASP's vdW-DF-cx: in a polycrystal 5.36 km/s lengthwise and 3.01 in shear, from a bulk modulus of 95.7 GPa, a shear modulus of 52.0 GPa and a density of 5.75 g/cm³. Its acoustic impedance is 30.8 MRayl.", "The three waves' speeds in km/s are 5.17, 3.88 and 3.19 along a; 4.66, 3.19 and 3.19 along c. Over all directions they range from 2.44 to 5.94.", "Debye temperature: 377 K, from a mean speed of 3.31 km/s, which is over the single crystal's directions and weights the slowest waves most.", "Cahill's model gives 0.83 W/(m K) at 300 K for the conductivity that its lattice would have as a glass, which is roughly the least that it could have.", "In vdW-DF-cx it is a metal, whose electrons carry and scatter heat, so Slack's estimate is left out."]}, "run_times": {"this_calculation": ["The learned potential PET-OMat, finite-difference Hessian to precondition DFT's relaxation, 5 runs (5 atoms): 11 to 12 s each on 4 vCPUs (AMD EPYC), summing to 59 s.", "VASP, vdW-DF-cx relaxation in a fixed cell for the elastic constants, 5 runs (5 atoms, 18×18×18 k-mesh, spin-polarised): from 11 min (2 steps) to 1.9 h (4 steps) on 16 vCPUs (Intel Xeon), summing to 5.3 h.", "Together these used 84 vCPU-hours."]}}